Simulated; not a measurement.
{"formula": "Zn2NI", "space_group": "Pnma", "property": "spin–orbit splittings at the band edges", "method": {"name": "r²SCAN with spin–orbit coupling", "program": "dft", "known_error": "In our tests on 11 semiconductors with no atom heavier than tellurium, r²SCAN's split-off energies were typically 5% under the measured ones (in Carrier and Wei, arXiv:cond-mat/0403409), while its gaps are usually too narrow, and its spin splittings have had only one test against measurement (Sakano et al., arXiv:1205.3005)."}, "notes": ["The bands, and so the gap, were made self-consistent with spin–orbit coupling, with no atom moved.", "The crystal has an inversion, which with time reversal keeps every level twofold, so no band's spins are split.", "Coordinates of k are in the reciprocal axes of the conventional cell.", "The remaining notes are on the crystal's structure and ground state.", "The gap in r²SCAN is typically 20 to 30% too narrow, by our tests.", "With spin–orbit coupling a gap in r²SCAN is usually too narrow, so it needn't be nearer the real one than the gap without."], "values": {"r²SCAN_gap_without_the_coupling_eV": 2.31, "r²SCAN_gap_with_the_coupling_eV": 2.18, "valence_top_at": "near k = (0, 0.38, 0)", "conduction_bottom_at": "Γ", "valence_spin_splitting_meV": 0, "valence_spin_splitting_coefficient_α_eV_Å": 0, "conduction_spin_splitting_meV": 0, "conduction_spin_splitting_coefficient_α_eV_Å": 0}, "structure": {"cell": {"a": 6.378, "b": 6.252, "c": 7.952}, "sites": [["Zn", "4a", 0, 0, 0], ["Zn", "4c", 0.1564, 0.25, 0.2992], ["N", "4c", 0.4434, 0.25, 0.3734], ["I", "4c", 0.4174, 0.25, 0.8827]], "relaxed_in": "r²SCAN", "starting_structure": "a calculated one from the Materials Project"}, "ground_state": {"method": "r²SCAN", "program": "dft", "energy_above_hull_meV_per_atom": 0, "magnetic_order": "none"}, "notes_on_the_results": {"notes": ["Without the coupling, neither edge is a threefold level that lies clear of the other bands, so no split-off energy is given."]}, "run_times": {"this_property": ["r²SCAN+SOC single point with band energies (16 atoms, 36 k-points, with a search for the band edges over many further k-points): 17 s on 16 vCPUs (AMD EPYC)."]}}